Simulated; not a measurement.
{"material": "P4/mmm BaNb₄O₆(100) on P-6m2 MoP(10-11)", "family": "joints between two conductors", "design": {"substrate": "MoP", "film": "BaNb4O6", "fit": 1}, "method": "One abrupt interface between two stoichiometric slabs in vacuum, at 0 K, with the film strained to the substrate. Indices are on the axes of each space group's standard setting. Each crystal was relaxed beforehand in r²SCAN+rVV10 in VASP. The learned potential PET-MAD ranked its faces and endings, and with D3 chose the arrangement, and but for magnetic metals and some other magnets set the film's thinning and inner displacements and each slab's far face, which DFT holds as they are. r²SCAN+rVV10 in our DFT code (PAW, 480 eV, dipole correction) relaxed up to 6 Å on each side of the interface, and the same atoms of each slab alone, for up to three pairs of endings. The values are those of the pair with the highest work of separation less the cost of its two cuts, which is the potential's less what the bare slabs gain in DFT.", "check_against_measurements": {"summary": "The works were compared with published values for 30 pairs. The 6 pairs of solid elements, whose values rest on estimated surface energies, were 0.27 J/m² off (root mean square), but the 24 of a metal on a carbide, nitride or boride, mostly measured as liquid drops and then raised by 28% (the median by which the solid metals' calculated surface energies exceed their liquids' measured surface tensions), were 1.3 J/m² too high on average, and their differences hardly beat predicting none (1.15 against 1.26 J/m²). The work functions of 41 faces, nearly all of elements, were 0.31 eV off, and 0.11 eV too low on average. Works between other compounds, and the distance, are unchecked. About a fifth of the library was added after this comparison: most of its magnets, ordered alloys and semimetals, every crystal of over 24 atoms, and those with Pr, Nd or a noble gas.", "properties": {"work of separation": {"bar": "missed, with an error in a change of 1.18 J/m², against a bar of 0.45 and 1.44 for predicting no change", "least_change_taken_as_resolved": "1.45 J/m²"}, "contact potential": {"bar": "missed, with an error in a change of 0.41 eV, against a bar of 0.30 and 0.82 for predicting no change", "least_change_taken_as_resolved": "0.45 eV"}}}, "warnings": ["Nothing tests how far the two crystals would react in time, or whether this interface could be grown. Other faces, endings or oxygen contents can give very different values."], "substrate": {"formula": "MoP", "space_group": "P-6m2", "lattice_lengths_A": [3.229, 3.229, 3.18], "face": "(10-11)", "cells_in_the_ending": 1, "outer_planes_before_relaxing": "Mo, P at 0.4 Å, Mo at 2.1 Å, P at 2.5 Å", "on_the_relaxed_bare_face": "each element's outermost atom lies at a depth of 0.0 Å for P and 0.0 Å for Mo", "bare_work_function_eV": 4.42}, "film": {"formula": "BaNb4O6", "space_group": "P4/mmm", "lattice_lengths_A": [4.181, 4.181, 8.195], "face": "(100)", "cells_in_the_ending": 1, "outer_planes_before_relaxing": "Nb₃O₃, BaNbO₃ at 2.1 Å", "on_the_relaxed_bare_face": "each element's outermost atom lies at a depth of 0.0 Å for O, 0.3 Å for Nb and 2.2 Å for Ba", "note": "The lattice lengths are the unstrained crystal's, and the bare levels the strained film's.", "bare_work_function_eV": 3.36}, "fit": "2 cells of BaNb₄O₆(100) on 5 of MoP(10-11), with [010] along [10-1-2], in 68.4 Å² and 126 atoms; the film is strained by +1.3% and −1.5% in the plane and +0.3% along its normal", "values": {"work_of_separation_J_per_m2": 3.27, "shortest_distance_across_A": 2.28, "contact_potential_eV": -1.06}, "standard_errors": {}, "definitions": {"work_of_separation_J_per_m2": "The energy to part the interface into two relaxed slabs, with the film still strained.", "shortest_distance_across_A": "The shortest distance between an atom of the substrate and one of the film.", "contact_potential_eV": "The film's work function less the substrate's, on the bare faces that join."}, "search": ["the learned potential PET-MAD, with D3's dispersion, relaxed 32 placings of 2 pairs of endings, and has a work of separation of 3.25 J/m² for this one", "MoP ends, before relaxing and in one cell of its face, in Mo, P at 0.4 Å, Mo at 2.1 Å, P at 2.5 Å", "BaNb₄O₆ ends, before relaxing and in one cell of its face, in Nb₃O₃, BaNbO₃ at 2.1 Å"], "other_endings": [], "bonding": "shortest distance across 2.28 Å (O–Mo, the film's atom first); contacts within 1.17 times their covalent radii and 0.7 Å of both atoms' shortest: O–Mo 2.9 per nm² at 2.28–2.29 Å, Nb–P 10.2 per nm² at 2.52–3.16 Å, Nb–Mo 14.6 per nm² at 2.56–3.18 Å", "structure": {"cell_A": [[0.0, 8.469, 0.0], [-8.073, 4.235, 0.0], [0.0, 0.0, 38.4]], "symbols": "P Mo P Mo P Mo P Mo P Mo P Mo P Mo P Mo P Mo P Mo P Mo P Mo P Mo P Mo P Mo P Mo P Mo P Mo P Mo P Mo P Mo P Mo P Mo P Mo P Mo P Mo P Mo P Mo P Mo P Mo Ba Nb O O O Nb Nb Nb O O O Ba Nb O O O Nb Nb Nb O O O Ba Nb O O O Nb Nb Nb O O O Ba Nb O O O Nb Nb Nb O O O Ba Nb O O O Nb Nb Nb O O O Ba Nb O O O Nb Nb Nb O O O", "substrate_atoms": 60, "positions_from_the_learned_potential_A": [[-3.23, 9.64, 7.37], [-3.23, 3.62, 7.88], [-4.85, 2.97, 9.51], [-3.23, 9.61, 9.87], [-4.85, 9.01, 11.6], [-4.84, 2.96, 11.96], [-3.23, 2.36, 13.72], [-4.84, 9.01, 14.06], [-4.83, 4.16, 15.73], [-3.23, 2.36, 16.16], [-4.83, 10.17, 18.05], [-6.45, 8.39, 18.23], [-1.62, 5.41, 7.37], [-1.62, 7.85, 7.88], [-3.23, 7.21, 9.51], [-1.62, 5.37, 9.87], [-3.23, 4.77, 11.6], [-3.23, 7.19, 11.96], [-1.62, 6.59, 13.72], [-3.23, 4.79, 14.04], [-3.21, 8.41, 15.8], [-1.61, 6.59, 16.16], [-3.28, 6.01, 18.01], [-4.98, 4.14, 18.09], [-0.0, 1.17, 7.37], [-0.0, 3.62, 7.88], [-1.62, 2.97, 9.51], [-0.0, 1.14, 9.87], [-1.62, 9.01, 11.6], [-1.62, 2.96, 11.96], [-8.07, 6.6, 13.7], [-1.62, 9.02, 14.04], [-1.63, 4.18, 15.8], [-0.02, 2.37, 16.13], [-1.55, 1.78, 18.01], [-3.12, 8.42, 18.2], [-6.46, 9.64, 7.37], [-6.46, 3.62, 7.88], [-0.0, 7.21, 9.51], [-6.46, 9.61, 9.87], [-0.0, 4.77, 11.6], [-0.0, 7.19, 11.96], [-6.46, 10.81, 13.7], [-0.0, 4.78, 14.05], [-0.01, 8.39, 15.73], [-6.46, 10.8, 16.12], [-0.01, 5.93, 18.06], [-1.71, 4.19, 18.2], [-4.85, 5.41, 7.37], [-4.85, 7.85, 7.88], [-6.46, 7.21, 9.51], [-4.85, 5.37, 9.87], [-6.46, 4.77, 11.6], [-6.46, 7.19, 11.96], [-4.85, 6.6, 13.7], [-6.46, 4.78, 14.03], [-6.46, 8.41, 15.8], [-4.82, 6.6, 16.13], [-6.46, 6.01, 17.87], [-7.93, 12.6, 18.09], [-2.41, 6.39, 30.86], [-6.45, 8.52, 30.9], [-6.46, 10.63, 31.03], [-4.38, 8.5, 30.95], [-0.46, 4.27, 30.95], [-6.46, 10.62, 28.98], [-4.49, 8.51, 28.93], [-0.35, 4.28, 28.93], [-2.42, 4.28, 28.97], [-4.36, 10.63, 28.87], [-0.48, 6.39, 28.87], [-2.41, 6.39, 26.79], [-6.45, 8.51, 26.76], [-6.46, 10.63, 26.79], [-4.36, 8.5, 26.79], [-0.48, 4.28, 26.79], [-6.46, 10.63, 24.67], [-4.46, 8.51, 24.69], [-0.38, 4.28, 24.69], [-2.41, 4.29, 24.69], [-4.36, 10.63, 24.73], [-0.47, 6.4, 24.72], [-2.42, 6.38, 22.59], [-6.46, 8.53, 22.67], [-6.46, 10.64, 22.58], [-4.38, 8.48, 22.62], [-0.47, 4.25, 22.61], [-6.46, 10.85, 20.21], [-4.65, 8.55, 20.47], [-0.2, 4.33, 20.47], [-2.23, 4.25, 20.41], [-4.46, 10.66, 20.82], [-0.38, 6.43, 20.82], [-2.41, 2.16, 30.86], [-6.45, 4.28, 30.9], [-6.46, 6.39, 31.03], [-4.38, 4.27, 30.95], [-0.46, 8.51, 30.95], [-6.46, 6.39, 28.98], [-4.49, 4.28, 28.93], [-0.35, 8.51, 28.93], [-2.42, 8.51, 28.97], [-4.36, 6.39, 28.87], [-0.48, 2.16, 28.87], [-2.41, 2.16, 26.79], [-6.45, 4.28, 26.76], [-6.46, 6.39, 26.79], [-4.36, 4.27, 26.79], [-0.48, 8.51, 26.79], [-6.46, 6.37, 24.67], [-4.45, 4.28, 24.7], [-0.39, 8.52, 24.7], [-2.42, 8.53, 24.69], [-4.36, 6.39, 24.73], [-0.47, 2.16, 24.72], [-2.43, 2.15, 22.6], [-6.45, 4.26, 22.68], [-6.46, 6.38, 22.59], [-4.36, 4.29, 22.63], [-0.48, 8.52, 22.63], [-6.47, 6.21, 20.37], [-4.19, 4.28, 20.49], [-0.66, 8.52, 20.5], [-2.61, 8.49, 20.41], [-4.47, 6.39, 20.77], [-0.39, 2.16, 20.77]], "relaxed_positions_A": [[-3.23, 9.64, 7.37], [-3.23, 3.62, 7.88], [-4.85, 2.97, 9.51], [-3.23, 9.61, 9.87], [-4.85, 9.01, 11.6], [-4.84, 2.96, 11.96], [-3.23, 2.38, 13.73], [-4.84, 9.03, 14.05], [-4.84, 4.19, 15.74], [-3.23, 2.4, 16.17], [-4.84, 10.21, 18.09], [-6.47, 8.44, 18.23], [-1.62, 5.41, 7.37], [-1.62, 7.85, 7.88], [-3.23, 7.21, 9.51], [-1.62, 5.37, 9.87], [-3.23, 4.77, 11.6], [-3.23, 7.19, 11.96], [-1.62, 6.61, 13.73], [-3.23, 4.8, 14.04], [-3.22, 8.45, 15.81], [-1.61, 6.63, 16.17], [-3.3, 6.04, 18.04], [-4.98, 4.18, 18.1], [-0.0, 1.17, 7.37], [-0.0, 3.62, 7.88], [-1.62, 2.97, 9.51], [-0.0, 1.14, 9.87], [-1.62, 9.01, 11.6], [-1.62, 2.96, 11.96], [-8.08, 6.61, 13.71], [-1.63, 9.03, 14.04], [-1.63, 4.21, 15.81], [-0.03, 2.41, 16.14], [-1.56, 1.81, 18.04], [-3.15, 8.46, 18.24], [-6.46, 9.64, 7.37], [-6.46, 3.62, 7.88], [-0.0, 7.21, 9.51], [-6.46, 9.61, 9.87], [-0.0, 4.77, 11.6], [-0.0, 7.19, 11.96], [-6.46, 10.83, 13.72], [-0.01, 4.8, 14.06], [-0.01, 8.43, 15.74], [-6.46, 10.85, 16.14], [-0.01, 5.98, 18.09], [-1.71, 4.23, 18.24], [-4.85, 5.41, 7.37], [-4.85, 7.85, 7.88], [-6.46, 7.21, 9.51], [-4.85, 5.37, 9.87], [-6.46, 4.77, 11.6], [-6.46, 7.19, 11.96], [-4.84, 6.61, 13.71], [-6.46, 4.8, 14.03], [-6.46, 8.44, 15.81], [-4.82, 6.64, 16.14], [-6.46, 6.06, 17.89], [-7.95, 12.65, 18.1], [-2.42, 6.42, 30.9], [-6.46, 8.55, 30.94], [-6.47, 10.66, 31.07], [-4.39, 8.54, 30.99], [-0.47, 4.3, 30.99], [-6.46, 10.65, 29.02], [-4.5, 8.54, 28.97], [-0.36, 4.31, 28.97], [-2.43, 4.31, 29.01], [-4.37, 10.66, 28.91], [-0.49, 6.42, 28.91], [-2.42, 6.42, 26.82], [-6.46, 8.54, 26.8], [-6.47, 10.66, 26.83], [-4.36, 8.54, 26.83], [-0.49, 4.31, 26.83], [-6.46, 10.68, 24.73], [-4.47, 8.54, 24.72], [-0.38, 4.31, 24.72], [-2.42, 4.31, 24.75], [-4.36, 10.66, 24.76], [-0.49, 6.43, 24.76], [-2.44, 6.44, 22.65], [-6.46, 8.58, 22.68], [-6.46, 10.67, 22.62], [-4.38, 8.53, 22.67], [-0.47, 4.3, 22.67], [-6.46, 10.93, 20.2], [-4.66, 8.64, 20.49], [-0.19, 4.38, 20.49], [-2.24, 4.3, 20.46], [-4.45, 10.73, 20.84], [-0.4, 6.49, 20.84], [-2.42, 2.19, 30.9], [-6.46, 4.31, 30.94], [-6.47, 6.42, 31.07], [-4.39, 4.3, 30.99], [-0.47, 8.54, 30.99], [-6.46, 6.42, 29.02], [-4.5, 4.31, 28.97], [-0.36, 8.54, 28.97], [-2.43, 8.54, 29.01], [-4.37, 6.42, 28.91], [-0.49, 2.19, 28.91], [-2.42, 2.19, 26.82], [-6.46, 4.31, 26.8], [-6.47, 6.42, 26.83], [-4.36, 4.3, 26.83], [-0.49, 8.55, 26.83], [-6.46, 6.41, 24.71], [-4.46, 4.31, 24.75], [-0.39, 8.54, 24.74], [-2.43, 8.54, 24.75], [-4.36, 6.42, 24.76], [-0.49, 2.19, 24.76], [-2.41, 2.2, 22.65], [-6.46, 4.28, 22.67], [-6.46, 6.4, 22.63], [-4.36, 4.3, 22.72], [-0.5, 8.55, 22.72], [-6.46, 6.19, 20.41], [-4.17, 4.33, 20.54], [-0.68, 8.55, 20.53], [-2.62, 8.54, 20.47], [-4.46, 6.4, 20.78], [-0.39, 2.16, 20.78]], "largest_force_eV_per_A": 0.078}, "run_times": ["structure search with the learned potential PET-MAD and D3 (126 atoms): 267 s on 16 vCPUs (AMD EPYC).", "r²SCAN+rVV10 relaxation of a slab in our DFT code, 3 runs (60 to 126 atoms): 37 to 159 s each on 16 vCPUs (AMD EPYC).", "r²SCAN+rVV10 single point of a slab in our DFT code, 3 runs (60 to 126 atoms): 41 to 189 s each on 16 vCPUs (AMD EPYC)."]}